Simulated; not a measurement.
{"formula": "Li2BeI4", "space_group": "I-42m", "property": "Bader charges", "method": {"name": "r²SCAN+rVV10, with Bader's analysis of the density", "program": "our DFT code", "known_error": "In our tests on over 100 crystals, our DFT code's and VASP's mean charges of an element differed by 0.01 e in the median, and by about 0.3 e at most, in perchlorates, where our DFT code's match a calculation with all the electrons."}, "notes": ["A Bader charge is not an oxidation state: in a salt it's usually smaller, and in an alloy it also counts how the atoms share the space.", "Our own script averages the atoms' charges, and gives any maximum of the density on a bond between two like atoms of a non-metal or metalloid to those atoms.", "The values leave out spin–orbit coupling.", "The remaining notes are on the crystal's structure and ground state.", "The gap of a halide in r²SCAN+rVV10 is typically 25 to 35% too narrow, by our tests.", "With spin–orbit coupling a gap in r²SCAN+rVV10 is usually too narrow, so it needn't be nearer the real one than the gap without."], "values": {"mean_charges_e": {"Li": 0.89, "Be": 1.62, "I": -0.85}, "mean_basin_volumes_Å3": {"Li": 4.1, "Be": 2.7, "I": 55.2}}, "structure": {"cell": {"a": 6.641, "c": 10.681}, "sites": [["Li", "4c", 0, 0.5, 0], ["Be", "2a", 0, 0, 0], ["I", "8i", 0.2137, 0.2137, 0.13]], "relaxed_in": "r²SCAN+rVV10", "starting_structure": "a calculated one from the Alexandria database"}, "ground_state": {"method": "r²SCAN+rVV10", "program": "our DFT code", "energy_above_hull_meV_per_atom": 25, "magnetic_order": "none"}, "run_times": {"this_property": ["Our DFT code, r²SCAN+rVV10 single point with Bader charges (7 atoms, 200 k-points): 37 s on 4 vCPUs (Intel Xeon)."]}}